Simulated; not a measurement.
{"formula": "Rb2CrCl4", "space_group": "I4/mmm", "property": "magnetic ordering temperature, exchange couplings and magnons", "method": {"name": "r²SCAN linear response, with a classical Monte Carlo", "program": "The DFT code and UppASD 6.0.2"}, "notes": ["These values belong to the calculated collinear order, which may well not be the real one, and another order would have others.", "The spins are turned slightly, with all the electrons free to relax, and the energy is mapped on E = −Σ J e·e over pairs of unit vectors, so a positive J favours parallel spins.", "The response leaves out the U with which the crystal was relaxed.", "The Curie–Weiss temperature is much rougher than an ordering temperature, and can have the wrong sign where couplings compete.", "A coupling's neighbours are the number of such pairs that an atom of its first site has, on average.", "The remaining notes are on the crystal's structure and ground state.", "r²SCAN+U+rVV10 can choose the wrong magnetic order, or give one to a crystal that really has none."], "caution": "Some of these results are doubtful; see the notes after them.", "values": {"curie_temperature_K": 260, "mean_field_temperature_K": 567, "curie_weiss_temperature_K": 567, "model_keeps_the_order": true, "magnon_bandwidth_meV": 143, "spin_wave_stiffness_meV_Å2": 97, "exchange_stiffness_pJ_per_m": 0.78, "mean_spins_with_what_they_induce_μB": {"Cr": 4.0}, "chief_couplings": [{"pair": "Cr–Cr", "distance_Å": 5.01, "neighbours": 4, "J_meV": 35.8}, {"pair": "Cr–Cr", "distance_Å": 7.08, "neighbours": 4, "J_meV": 0.6}, {"pair": "Cr–Cr", "distance_Å": 8.64, "neighbours": 8, "J_meV": 0.03}, {"pair": "Cr–Cr", "distance_Å": 10.02, "neighbours": 4, "J_meV": 0.28}]}, "measured": ["Measured: Curie temperature 57 K (K2NiF4 type, neutron diffraction).", "Measured: Curie temperature 57 K (K2NiF4 type, varies with sample preparation).", "Measured: Curie temperature 52.4 K (K2NiF4 type, varies with sample preparation).", "Measured on Rb2CrCl4 (orthorhombically distorted K2NiF4 type, Cmce): Curie-Weiss temperature 92 K."], "structure": {"cell": {"a": 5.009, "c": 15.768}, "sites": [["Rb", "4e", 0, 0, 0.36], ["Cr", "2a", 0, 0, 0], ["Cl", "4c", 0, 0.5, 0], ["Cl", "4e", 0, 0, 0.1547]], "relaxed_in": "r²SCAN+U+rVV10 (U = 1 eV on Cr)", "starting_structure": "a calculated one from the Materials Project"}, "ground_state": {"method": "r²SCAN+U+rVV10", "program": "dft", "energy_above_hull_meV_per_atom": 11, "magnetic_order": "ferromagnetic", "kind_of_order_is_decided_in_this_method": false}, "notes_on_the_results": {"notes": ["An oxide or a halide without a gap is often a false metal, whose couplings can be far from the real crystal's.", "In this calculation it is a metal.", "All of one atom's couplings add up to: Cr +147 meV. The model fades them out between 12 and 24 Å, and each sum is of the faded ones, though the chief couplings are given whole.", "In the model this order is stable against every small turn, so no spiral, canting or other order lies lower.", "In one direction its order has next to no stiffness, since its layers or chains are hardly coupled or since couplings cancel, and a lone layer or chain of such spins never quite orders. So the Monte Carlo's figure is only an estimate: the temperature at which the order spreads across the finite sample that was simulated, or across one of its layers. Whether and where the real crystal orders would depend on its anisotropy and on quantum fluctuations, which are left out.", "The magnons are from linear spin-wave theory without anisotropy. Their stiffness is the geometric mean of three principal values that run from 4.3 to 460 meV Å². The higher magnons would be broadened by the electrons' spin flips.", "The response is on a k-mesh of 512 points, with a smearing of 0.1 eV.", "A metal's distant couplings converge slowly. In our test on 142 metals of up to 16 atoms, by the force theorem, a k-mesh 1.5 times as fine, with the couplings faded out by 36 Å, changed the mean-field temperature by a median 1%. It changed those stiffnesses and magnon speeds that we would give as values by a median 3%, and one in ten by over 14%, and it reversed the order's stability against small turns in 9 of the metals.", "The remaining notes are on the crystal's structure and ground state.", "The crystal lies 11 meV per atom above another structure of this formula, one from the Materials Project in space group Cmce.", "The magnetic order is undecided, since the lowest states are too close to rank with confidence.", "The Cr ions lie on a symmetry axis and, by a rough count from the net moment, may have their d level partly filled, and no run started from a Jahn–Teller distortion that alternates from ion to ion. So r²SCAN+U+rVV10 could have missed a gap that needs such a distortion, or an order of the orbitals or charges.", "The crystal comes out as a metal with its U, which suits insulators: a U favours moments, and an order of charges or orbitals that would open a gap can be missed."]}, "run_times": {"this_property": ["r²SCAN single point (7 atoms, 72 k-points, spin-polarised, light settings): 11 s on 4 vCPUs (AMD EPYC).", "r²SCAN single point with exchange couplings (7 atoms, 512 k-points, spin-polarised): 2.5 min on 4 vCPUs (Intel Xeon).", "UppASD, classical Heisenberg Monte Carlo temperature scan with the model's ground state and spin waves (1 spin and 143 couplings per cell, supercells of some thousands of spins): 3.5 min on 2 vCPUs (AMD EPYC).", "Together these used 18 vCPU-minutes."]}}